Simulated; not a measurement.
{"formula": "CaIn5", "space_group": "Cmmm", "property": "relaxed structure and formation energy", "method": {"name": "r²SCAN", "program": "dft", "known_error": "On alloys and other crystals with few anions or none in our tests, it missed measured formation enthalpies by 0.05 eV per atom and volumes by 1.5% on average. Its competing phases and elements may have used any of our builds. Put on one zero, their energies agreed within 0.13 meV per atom in nine of ten, but about one magnetic run in fifty ended in another state."}, "notes": ["A learned potential took the relaxation's first steps, and DFT finished it. No distortion of lower symmetry was looked for, except any that an order of spins or orbitals brings, so the crystal may be unstable against one.", "The hull is built from a list of measured and predicted phases of these elements, in the same method. Most of those were relaxed by a learned potential and then loosely by DFT, which in a few left the potential's cell as it was.", "The states at the Fermi level are averaged over about 0.1 eV.", "A label such as In1 counts that element's sites, in the structure's order.", "The formation energy is relative to fcc Ca and tetragonal In.", "Our list of phases has no other structure of this formula, so none was compared."], "values": {"formation_energy_eV_per_atom": -0.26, "energy_above_hull_meV_per_atom": 47, "cohesive_energy_eV_per_atom": 2.61, "band_gap_eV": 0.0, "states_at_fermi_level_per_eV_per_atom": 0.4, "unenhanced_sommerfeld_coefficient_mJ_per_K2_per_mol_of_atoms": 0.95, "density_g_per_cm3": 6.52, "volume_Å3_per_atom": 26.06, "magnetic_order": "none", "dimensions_of_bonding": 3, "is_polar": false, "nearest_neighbours_Å": {"In–In": 3.19, "Ca–In": 3.34}, "neighbours": {"Ca": "12 In (4 at 3.34 and 8 at 3.37 Å) [cuboctahedron]", "In1": "8 In (4 at 3.34 and 4 at 3.37 Å) and 4 Ca at 3.37 Å [cuboctahedron]", "In2": "10 In (2 at 3.19, 2 at 3.21 and 6 at 3.37 Å) and 2 Ca at 3.37 Å [cuboctahedron]", "In3": "10 In at 3.21 to 3.37 Å and 2 Ca at 3.34 Å [cuboctahedron]"}, "lowest_mixture_of_other_formulas": [{"formula": "CaIn2", "space_group": "P6_3/mmc", "share_of_atoms": 0.5, "formation_energy_eV_per_atom": -0.594, "structure_is_from": "the Materials Project"}, {"formula": "In", "space_group": "Cmce", "share_of_atoms": 0.5, "formation_energy_eV_per_atom": -0.019, "lies_below_the_elements_reference": true, "structure_is_by_analogy": true}], "energy_above_that_mixture_meV_per_atom": 47}, "structure": {"cell": {"a": 4.78, "b": 13.731, "c": 4.766}, "sites": [["Ca", "2a", 0, 0, 0], ["In", "2c", 0.5, 0, 0.5], ["In", "4i", 0, 0.3269, 0], ["In", "4j", 0, 0.1704, 0.5]], "relaxed_in": "r²SCAN", "before_relaxation": {"source": "a calculated one from the Alexandria database", "space_group": "Cmmm", "cell": {"a": 4.755, "b": 13.902, "c": 4.84}, "sites": [["Ca", "2a", 0, 0, 0], ["In", "2c", 0.5, 0, 0.5], ["In", "4i", 0, 0.3291, 0], ["In", "4j", 0, 0.17, 0.5]]}}, "notes_on_the_results": {"notes": ["The relaxed crystal is itself among the listed phases, one from Alexandria.", "No moments survive from a start with parallel spins."]}, "run_times": {"relaxation_and_ground_state": ["The learned potential PET-MAD, first guess at the structure, which DFT may not use (6 atoms): 14 s on 4 vCPUs (AMD EPYC).", "r²SCAN single point, 4 runs (6 atoms): from 7 s (216 k-points, light settings) to 15 s (576 k-points) on 4 vCPUs (AMD EPYC), summing to 44 s.", "r²SCAN relaxation (6 atoms, 240 k-points, 6 steps): 17 s on 4 vCPUs (AMD EPYC).", "r²SCAN relaxation (6 atoms, 576 k-points, 6 steps): 12 s on 16 vCPUs (AMD EPYC).", "r²SCAN single point with band energies (6 atoms, 256 k-points, bands at 245 k-points): 9 s on 16 vCPUs (AMD EPYC).", "Together these used 11 vCPU-minutes."]}}